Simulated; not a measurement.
{"formula": "C20H14I2N4O2", "space_group": "P-1", "property": "band gap", "method": {"name": "HSE06, without phonons or spin–orbit coupling, but for the values that name the coupling", "program": "dft", "known_error": ""}, "notes": ["The change that spin–orbit coupling makes to the gap is from HSE06 made self-consistent with it.", "Coordinates of k are in the reciprocal axes of the conventional cell."], "values": {"band_gap_eV": 3.17, "gap_type": "indirect", "valence_top_at": "zone-boundary point k = (0.5, 0, 0.5)", "conduction_bottom_at": "zone-boundary point k = (0, 0, 0.5)", "least_direct_gap_eV": 3.29, "least_direct_gap_at": "zone-boundary point k = (0, 0, 0.5)", "band_gap_with_spin_orbit_eV": 3.03, "least_direct_gap_with_spin_orbit_eV": 3.24}, "structure": {"cell": {"a": 5.224, "b": 8.311, "c": 11.634, "alpha": 77.99, "beta": 79.19, "gamma": 85.05}, "sites": [["C", "2i", 0.0005, 0.0331, 0.057], ["C", "2i", 0.097, 0.9544, 0.4894], ["C", "2i", 0.2789, 0.5733, 0.884], ["C", "2i", 0.2902, 0.8702, 0.7767], ["C", "2i", 0.3068, 0.8561, 0.4637], ["C", "2i", 0.3614, 0.3478, 0.2715], ["C", "2i", 0.3766, 0.6171, 0.1723], ["C", "2i", 0.3896, 0.4145, 0.9003], ["C", "2i", 0.4041, 0.6959, 0.7966], ["C", "2i", 0.4987, 0.767, 0.4367], ["H", "2i", 0.0968, 0.604, 0.9389], ["H", "2i", 0.1048, 0.8764, 0.7451], ["H", "2i", 0.2567, 0.2564, 0.3411], ["H", "2i", 0.2849, 0.7405, 0.1639], ["H", "2i", 0.3008, 0.3155, 0.9683], ["H", "2i", 0.3935, 0.9561, 0.9215], ["H", "2i", 0.4228, 0.9498, 0.7096], ["O", "2i", 0.2068, 0.0528, 0.0886], ["N", "2i", 0.2387, 0.9348, 0.8862], ["N", "2i", 0.2543, 0.5009, 0.2566], ["I", "2i", 0.1851, 0.3629, 0.6246]], "relaxed_in": "r²SCAN+rVV10", "starting_structure": "a measured one from the Crystallography Open Database"}, "ground_state": {"method": "r²SCAN+rVV10", "program": "dft", "energy_above_hull_meV_per_atom": 408, "band_gap_eV": 2.37, "band_gap_with_spin_orbit_eV": 2.25, "magnetic_order": "none"}, "notes_on_the_results": {"notes": ["The remaining notes are on the crystal's structure and ground state.", "Its volume ends 7% smaller than in the measured structure from which it began. The calculation leaves out thermal and zero-point expansion."]}, "run_times": {"this_property": ["HSE06 single point with band energies (42 atoms, 24 k-points, bands at 4 k-points): 63 s on 32 vCPUs (Intel Xeon).", "HSE06 single point with band energies (42 atoms, 12 k-points, bands at 2 k-points): 27 s on 16 vCPUs (Intel Xeon).", "HSE06+SOC single point with band energies (42 atoms, 12 k-points, bands at 2 k-points): 2.3 min on 32 vCPUs (Intel Xeon).", "Together these used 1.9 vCPU-hours."]}}